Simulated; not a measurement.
{"formula": "MoCrCoIr", "space_group": "Pmmm", "property": "optical response and colour of a metal", "method": {"name": "r²SCAN", "program": "dft", "known_error": "In our tests on 21 metals, its reflectance near 633 nm missed the measured one by 4 percentage points in the median, but by 19 to 28 in copper, TiN and AuAl₂, and in an earlier test by 38 in VN."}, "notes": ["The spectrum is that of independent particles, without local fields or spin–orbit coupling. The free electrons' damping isn't calculated, but taken as 0.1 eV. The transitions between bands are smeared by 0.1 eV, and their lifetimes, which would smooth peaks and dips, are left out.", "A reflectance is a flat surface's at normal incidence, and the colour is that of its mirror reflection in daylight. They and ε are means over polarisations. The film is free-standing and has that mean ε, and the sunlight is AM1.5G. The sphere is far smaller than the wavelength, and a value for a range is a mean over photon energy.", "These are the figures of the magnetic order that is given, and can change much with that order. The plasma energy and colour can be far off if the moments are false.", "The lowest plasmon is taken as the first energy at which ε₁ rises through zero with an ε₂ under 2, or under 5 if that zero is sharp.", "The remaining notes are on the crystal's structure and ground state.", "r²SCAN puts the magnetic metals Cr, Fe and Co too low in energy beside many of their compounds, so one that has been made can seem unstable, most of all where that element is among its competing phases.", "r²SCAN can give a metal moments that are too large, or that the real one lacks, and can choose the wrong order."], "structure": {"cell": {"a": 3.686, "b": 3.816, "c": 3.765}, "sites": [["Mo", "1a", 0, 0, 0], ["Cr", "1d", 0.5, 0, 0.5], ["Co", "1f", 0.5, 0.5, 0], ["Ir", "1g", 0, 0.5, 0.5]], "relaxed_in": "r²SCAN", "starting_structure": "a calculated one from the Alexandria database"}, "values": {"unscreened_plasma_energy_of_free_electrons_eV": 5.6, "least_unscreened_plasma_energy_over_polarisations_eV": 4.79, "polarisation_of_plasmon_and_onset": "along c", "lowest_plasmon_eV": null, "interband_onset_eV": null, "reflectance_percent": {"450 nm": 66, "550 nm": 66, "633 nm": 64, "650 nm": 64}, "permittivity_at_633_nm": {"ε1": 2.6, "ε2": 43}, "interband_ε2": {"0.5 eV": 61, "0.75 eV": 41, "1 eV": 37, "1.25 eV": 41, "1.5 eV": 50, "2 eV": 42, "3 eV": 28, "5 eV": 9.0}, "colour_CIELAB": {"L*": 85, "a*": -1, "b*": 0, "C*": 1}, "sunlight_absorbed_by_an_opaque_piece_percent": 34, "daylight_through_a_10_nm_film_percent": 9, "width_of_hyperbolic_range_eV": 0.0, "absorption_of_a_small_sphere_in_water_um2_per_um3": {"400 to 700 nm": 7.4, "700 to 1350 nm": 2.9}, "mean_interband_ε2_from_800_to_2500_nm": 43}, "ground_state": {"method": "r²SCAN", "program": "dft", "energy_above_hull_meV_per_atom": 151, "magnetic_order": "ferrimagnetic"}, "notes_on_the_results": {"notes": ["The free electrons' plasma energy is 5.60 eV (4.8 along a, 5.8 along b and 6.1 along c). The plasmon is given for light polarised along c, where the crystal conducts best. That polarisation's ε₁ first rises through zero at 1.00 eV, but with an ε₂ of 41 that is too damped to count as a plasmon. That polarisation has no plasmon up to 24 eV.", "Up to 8 eV, the mean ε₂ of the transitions between bands has a local peak of 50 at 1.6 eV. For light polarised along c, the ε₂ of the transitions between bands is already over 1 at 0.3 eV, the lowest energy that is looked at, so no onset is given.", "At 633 nm, by axis, ε is 9.0 + 47i along a, −0.67 + 40i along b and −0.69 + 41i along c.", "The absorption of a small sphere of it in water has no strong, clear peak between 0.5 and 5 eV, but rises to 50 μm² per μm³ by 5 eV. The sphere's plasmon needs ε₁ near −3.5 and a small ε₂.", "From 1.83 eV to 2.18 eV, ε₁ is negative for one polarisation and positive for another, and that is the widest of several such stretches. But to count as hyperbolic it has to be larger in size than ε₂ in both, and no such range is 0.05 eV wide. Within that stretch it comes nearest at 2.13 eV, where ε is 4.6 + 54i along a, −3.0 + 36i along b and −0.72 + 39i along c."]}, "run_times": {"this_property": ["r²SCAN single point with independent-particle optics (4 atoms, 4,050 k-points, 2,025-point k-mesh for the optics, 71 bands, k·p interpolation between the k-points, spin-polarised): 42 s on 16 vCPUs (AMD EPYC)."]}}